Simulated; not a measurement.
{"formula": "HgGaCl4", "space_group": "P-1", "property": "band gap", "method": {"name": "HSE06, without phonons or spin–orbit coupling, but for the values that name the coupling", "program": "dft", "known_error": ""}, "notes": ["HSE06's band edges were sought on its k-mesh, at points where the ground state's bands lie at or near their edges, and where its own levels pointed to a narrower gap. So a place that symmetry doesn't fix is usually taken from those bands, and is only rough.", "The change that spin–orbit coupling makes to the gap is from HSE06 made self-consistent with it.", "Coordinates of k are in the reciprocal axes of the conventional cell."], "values": {"band_gap_eV": 3.87, "gap_type": "indirect", "valence_top_at": "near k = (0.41, 0.25, −0.18)", "conduction_bottom_at": "zone-boundary point k = (0, 0, 0.5)", "least_direct_gap_eV": 4.02, "least_direct_gap_at": "near k = (0.41, 0.25, −0.18)", "band_gap_with_spin_orbit_eV": 3.87, "least_direct_gap_with_spin_orbit_eV": 4.02}, "structure": {"cell": {"a": 6.346, "b": 6.369, "c": 9.275, "alpha": 83.33, "beta": 74.24, "gamma": 61.78}, "sites": [["Hg", "2i", 0.0647, 0.4887, 0.1208], ["Ga", "2i", 0.3845, 0.8518, 0.7513], ["Cl", "2i", 0.1081, 0.8305, 0.6689], ["Cl", "2i", 0.2497, 0.4693, 0.3335], ["Cl", "2i", 0.3275, 0.8337, 0.9942], ["Cl", "2i", 0.4188, 0.1719, 0.6748]], "relaxed_in": "r²SCAN+rVV10", "starting_structure": "a calculated one from the Materials Project"}, "ground_state": {"method": "r²SCAN+rVV10", "program": "dft", "energy_above_hull_meV_per_atom": 0, "band_gap_eV": 3.16, "band_gap_with_spin_orbit_eV": 3.15, "magnetic_order": "none"}, "run_times": {"this_property": ["HSE06 single point with band energies, 2 runs (12 atoms): 13 s (12 k-points, bands at 2 k-points) and 17 s (18 k-points, bands at 8 k-points) on 16 vCPUs (AMD EPYC).", "HSE06+SOC single point with band energies (12 atoms, 12 k-points, bands at 2 k-points): 61 s on 16 vCPUs (AMD EPYC).", "Together these used 24 vCPU-minutes."]}}